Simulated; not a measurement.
{"defect": "a dangling bond on As, backed by two Ga", "passivant": "SH", "place": "0.7 Å into the GaAs from interface 1, the upper As-terminated (001) face of GaAs under Al₂O₃", "stack": "Al₂O₃ on As-terminated GaAs(001)", "series": ["one dangling bond's passivants (at H106, a dangling bond on As, backed by two Ga) in a stack of Al₂O₃ on As-terminated GaAs(001), by the passivant", "SH on the dangling bonds in a stack of Al₂O₃ on As-terminated GaAs(001)"], "model": "The clean cell has 242 atoms and is 11.3 × 11.3 Å in the plane. It repeats 19 Å of GaAs and 12 Å of amorphous Al₂O₃, with no vacuum. The cell is a periodic stack of 19 Å of GaAs(001), at its own r²SCAN lattice in the plane, and 12 Å of amorphous Al₂O₃, of about 3.1 g/cm³. The channel's two faces have 12 As–Al and 4 As–H bonds, and 4 As–As between their own atoms. The film has just enough oxygen to close every shell. The learned potentials NEP89 and PET-MAD melted the film and cooled it over about 110 ps, with restraints that kept the faces' chosen bonds, the layers and a small dipole, and kept it from crystallising. It was chosen from several such quenches for a clean gap and a weak field in the channel, in r²SCAN. r²SCAN made and undid 24 defects in it, to let it settle, and relaxed its atoms and its period. A real interface has many local structures, and this is only one model. Its faces' As was allowed to bond to the film's metal but not to O, which sets a large dipole. Eight As atoms there are threefold. In HSE06 the film's bands, and probably its defects' levels with them, lie 1.0 eV lower against the channel than on a cation-terminated (001) face, and the barrier for electrons is 0.4 eV in place of 1.4. Measured barriers are nearer the latter.", "method": "Plane-wave PAW DFT in our DFT code, with waves that fade out about a cutoff of 510 eV and end at 561, the one k-point (¼, ¼, ¼) and 0.01 eV of Gaussian smearing. The meta-GGA r²SCAN and the screened hybrid HSE06 each relaxed all the atoms, at a fixed lattice. The learned potential PET-MAD, which knows no charge, relaxed 10 starts of the bare defect and 96 with the passivant, and proposed their forms. Rough neutral single points, and then the relaxed states' orbitals, suggested which charges could be stable with the Fermi level between about -1.6 and 1.5 eV on HSE06's scale below. No charge past ±4 was tried, nor past ±2 in a cell that differs from the clean one only by an O atom or an added H. r²SCAN relaxed the likeliest forms, and any that were built by rule, with the charge +1, 0 or −1 when bare and +2, +1 or 0 with the passivant. In each charge that the passivated one held, it also relaxed any new form among the lowest two that another learned potential found from those forms and 32 or more distortions. For the passivated defect that search had two rounds, whose starts and forms are counted together, repeats included. The second had more and other distortions, and handed up to twice as many forms to r²SCAN. HSE06 relaxed the lowest of them, and further starts. Each charge's lowest state was then solved again with a free spin and a search for lower electronic states. A charge counts only if it stays at the defect, and its periodic images are removed by this study's own solution of Komsa and Pasquarello's model for layered dielectrics. The single points are only of the charges that HSE06 holds. So small a cell can't show a shallow level. A layer's band edges are calculated apart, in the same functional on a k-mesh, and lined up by the potential at its inner atoms. They are the bulk material's, and lack a thin layer's confinement, though a monolayer's are those of the lone sheet. A crystal's have r²SCAN's shift from spin–orbit coupling, which nothing else has, and a glass's lie in the tails of its bands. No energy has vibrations or temperature.", "known_errors": "Against 10 measured activation energies of H₂'s reaction with dangling bonds and of the H's loss, with zero-point terms, HSE06 was 0.35 eV off on average (16% of their size). That missed our marks, but beat predicting no change between like cases. The others' mean misses were: HISS 0.36 eV (17%), r²SCAN 0.39 eV (18%). At the Si and Ge of a channel, its barriers counted from H₂ in the gas were on average 0.33 eV too low (21%), and its energies to free an H atom 0.48 eV too high (18%). Some of the measured barriers count from H₂ dissolved in the oxide, which could move that first error by 0.1 eV (6%) either way. Those are all in Si, SiGe, SiC or SiO₂, and no other material's, passivant's or step's energy was checked. r²SCAN's anharmonic X–H stretches were on average 2.6% from 12 measured ones, some of them on free surfaces. That failed our check, as it did no better between like cases than predicting no change. Against 10 measured levels of dangling bonds at Si and SiC under SiO₂, HSE06 was 0.58 eV off on average (28% of the gap). That failed our check, as it did no better between like cases than predicting no change. On Si its +1/0 levels were on average 0.31 eV too low (28%), and its 0/−1 levels 0.13 eV too high (12%). On SiC those of a C adatom over a second-layer C, which may not be the measured centre, were 2.01 eV too high (62%). Against 46 measured levels of main-group defects in bulk crystals, placed in the middle of such stacks' channels, HSE06 gave a value for 43, and was 0.13 eV off on average (7% of the gap). That missed our marks, but beat predicting no change between like cases. Against 24 measured levels of transition metals placed likewise, HSE06 was 0.18 eV off on average (13% of the gap). That passed our check. Against 9 measured levels in insulators, which are less surely assigned, HSE06 gave a value for 7, and was 0.54 eV off on average (8% of the insulator's calculated gap), mostly too low. That missed our marks, but beat predicting no change between like cases. Against 36 measured valence offsets at insulators, HSE06 was 0.73 eV off on average (36% of their size), mostly too low. That missed our marks, but beat predicting no change between like cases. HSE06's isotropic hyperfine couplings were a median of 22% from 9 measured ones. That missed our marks, but beat predicting no change between like cases. This stack's HSE06 barrier for holes from GaAs into amorphous Al₂O₃, as a mean over its interfaces, is 1.01 eV (36%) over the median of 3 laboratories' measurements, which span 0.7 eV. This stack's HSE06 barrier for electrons from the valence edge of GaAs into amorphous Al₂O₃, as a mean over its interfaces, is 1.87 eV (54%) under the median of 2 laboratories' measurements. A 4×4 k-mesh moved r²SCAN's formation energies of seven defects by up to 0.03 eV (about 1%) in a stack on Si that is 12 Å wide, and a Si vacancy's by 0.18 eV (about 5%) in one of 11 Å. The search for forms had one round unless the method says two, and it can miss a lower one, above all in a glass. After one round, a harder search put some charge over 0.1 eV lower in r²SCAN in 18 of 70 random defects, by 0.55 eV on average (19% of those formation energies) and up to 1.3. After two, a third round did so in 8 of 50 others, by 0.47 eV on average (23% of those formation energies) and up to 1.0. A state with fewer than two unpaired electrons had our DFT code's light search for lower electronic states, and its standard one lowered none of 180 such states. In 139 defects, VASP's r²SCAN levels on the same structures differed by 0.02 eV on average (0.8% of the first layer's HSE06 gap). In 73 cases drawn at random, a wider search from another seed found a passivated form over 0.1 eV lower in r²SCAN for 21, by up to 3.44 eV (74% of its binding energy). In 69 cases, VASP's r²SCAN binding energy on the same structures differed by 0.03 eV on average (0.5%).", "notes": ["The stack was built round an H atom at this site, so a larger passivant may have less room than one that was there as the insulator grew.", "In each charge the search preferred forms in which the passivant stays as a cap on that atom. One with other bonds can be lower.", "In HSE06 the passivant isn't only a cap, as it also bonds to other atoms: in charge +2, Ga94. Such a charge's energies aren't those of one bond.", "In HSE06's charge 0 the passivant has left the defect's own atoms, and bonds to Al134.", "Where a charge has rebonded, that goes into its binding and reaction energies too.", "With the passivant: In HSE06's charge 0 every held start rebonded, so that the defect left the site at which it was made, or spread into the glass. A level to a charge that stayed includes that rearrangement, which needn't be undone when the carrier returns.", "With the passivant: At a level outside the gap of GaAs, one of the two charges would in time give its carrier to those bands. It stays at the defect here, since this thin cell's gap is wider or its own atoms hold it."], "conventions": "Edges, levels and orbitals count from each functional's own valence edge of GaAs, where that layer comes nearest to the bare defect. A built-in field makes that edge vary with depth, which moves any energy that changes the charge. A binding energy is what it takes to remove the passivant, and a reaction energy is negative where passivation gives energy off. A solid element has its r²SCAN structure, a dense k-mesh, and no spin unless it's Cr, Mn, Fe, Co or Ni. An energy at an edge or at mid-gap has the Fermi level there in GaAs, and each defect in its lowest held charge. Atoms keep their numbers in the clean stack, added ones follow those, and z runs across the layers. Each near atom is at its periodic image nearest the defect, so a bond may cross the cell's edge. An IAO charge is an atom's charge in our DFT code's intrinsic atomic orbitals.", "band_edges_eV": {"HSE06": {"GaAs": {"valence": 0.0, "conduction": 1.25}, "amorphous Al₂O₃": {"valence": -3.98, "conduction": 1.46}}, "HISS": {"GaAs": {"valence": 0.0, "conduction": 1.62}, "amorphous Al₂O₃": {"valence": -4.58, "conduction": 1.93}}, "TASK": {"GaAs": {"valence": 0.0, "conduction": 1.56}, "amorphous Al₂O₃": {"valence": -3.7, "conduction": 2.41}}, "r²SCAN": {"GaAs": {"valence": 0.0, "conduction": 0.85}, "amorphous Al₂O₃": {"valence": -3.34, "conduction": 1.03}}, "G₀W₀ from HSE06, in the bulk crystal, on HSE06's scale, with no like correction to the defect's levels": {"known_error": "G₀W₀'s edges aren't shown to be better than the hybrids'. It has no vertex terms or vibrations, its gap of Si is 1.41 eV, or 26% over the 1.12 measured at room temperature, and a start from r²SCAN made seven crystals' gaps 6 to 15% narrower.", "GaAs": {"valence": -0.58, "conduction": 0.91}}}, "binding_energy_eV": {"against a free SH radical": {"with both in charge +1": {"HSE06": 0.79, "HISS": 0.86, "r²SCAN": 1.07}, "with both in charge 0": {"HSE06": 2.54, "HISS": 2.57, "r²SCAN": 2.61}, "at the valence edge": {"HSE06": 1.48, "HISS": 1.37, "r²SCAN": 1.88}, "at mid-gap": {"HSE06": 2.11, "HISS": 2.18, "r²SCAN": 2.3}, "at the conduction edge": {"HSE06": 1.96, "HISS": 1.81, "r²SCAN": 2.22}}}, "reaction_energy_at_mid-gap_eV": {"exchanging atoms with orthorhombic S₈ and H₂ molecules": {"HSE06": -0.76, "HISS": -0.94, "r²SCAN": -0.86}, "from H₂S, giving off 1/2 H₂": {"HSE06": -0.34, "HISS": -0.44, "r²SCAN": -0.58}}, "effect on the gap of GaAs": {"bare, it has a deep level in the gap; with the passivant, it is neutral across the gap": ["HSE06", "HISS", "TASK", "r²SCAN"]}, "lowest_held_charges_as_the_Fermi_level_rises_through_that_gap": {"bare": {"HSE06": ["+1", "−1"], "HISS": ["+1", "−1"], "TASK": ["+1", "−1"], "r²SCAN": ["+1", "−1"]}, "passivated": {"HSE06": ["0"], "HISS": ["0"], "TASK": ["0"], "r²SCAN": ["0"]}}, "charge_transition_levels_eV": {"bare": {"+1/0, which are never the lowest together in HSE06": {"HSE06": 1.06, "HISS": 1.21, "TASK": 0.86, "r²SCAN": 0.73}, "+1/−1": {"HSE06": 0.86, "HISS": 1.03, "TASK": 0.65, "r²SCAN": 0.6}, "0/−1, which are never the lowest together in HSE06": {"HSE06": 0.67, "HISS": 0.85, "TASK": 0.44, "r²SCAN": 0.46}}, "passivated": {"+2/+1, which are never the lowest together in HSE06": {"HSE06": -0.01, "HISS": 0.09, "TASK": -0.26, "r²SCAN": -0.31}, "+2/0": {"HSE06": -0.35, "HISS": -0.21, "TASK": -0.57, "r²SCAN": -0.56}, "+1/0, which are never the lowest together in HSE06": {"HSE06": -0.69, "HISS": -0.51, "TASK": -0.88, "r²SCAN": -0.8}}}, "agreement_of_the_functionals": {"spread_of_the_binding_energy_at_mid-gap": "0.19 eV, or 9% of HSE06's binding energy", "all_give_the_reaction_with_the_elements_one_sign": true}, "bare_at_mid-gap_in_HSE06": [{"charge": "+1", "net_spin_moment_mu_B": 0, "atoms": [{"atom": "As101", "bonds_angstrom": {"As104": 2.514, "Ga93": 2.516, "Ga94": 2.56}, "bond_angles_degrees": [97.6, 100.5, 105.7], "iao_charge": -0.11, "iao_charge_in_the_clean_stack": -0.08}], "new_bonds_angstrom": {"As101–As104": 2.51}, "largest_move_of_a_host_atom_angstrom": {"within 5 Å": 0.76, "beyond": 0.1}, "included_correction_for_periodic_images_eV": 0.05}], "passivated_in_HSE06": [{"charge": "+2", "net_spin_moment_mu_B": 0, "atoms": [{"atom": "S243", "bonds_angstrom": {"H244": 1.347, "As101": 2.246, "Ga94": 2.476}, "bond_angles_degrees": [90.3, 97.4, 113.8], "iao_charge": 0.01}, {"atom": "H244", "bonds_angstrom": {"S243": 1.347}, "iao_charge": 0.13}, {"atom": "As101", "bonds_angstrom": {"S243": 2.246, "As104": 2.499, "Ga93": 2.591, "Al144": 2.783}, "bond_angles_degrees": [89.3, 91.2, 104.2, 113.5, 114.2, 137.8], "iao_charge": 0.12, "iao_charge_in_the_clean_stack": -0.08}, {"atom": "Ga94", "bonds_angstrom": {"As102": 2.397, "As85": 2.431, "As86": 2.44, "S243": 2.476}, "bond_angles_degrees": [90.9, 94.3, 108.9, 115.0, 115.3, 127.9], "iao_charge": 0.14, "iao_charge_in_the_clean_stack": 0.09}], "new_bonds_angstrom": {"Ga94–S243": 2.48, "As101–As104": 2.5, "As101–S243": 2.25, "S243–H244": 1.35}, "broken_bonds_angstrom": {"Ga94–As101": 3.96}, "largest_move_of_a_host_atom_angstrom": {"within 5 Å": 1.26, "beyond": 0.22}, "localised_orbitals": [{"eV": 1.01, "spin": "both", "filling": 0.0, "share_on_the_near_atoms": 0.58, "largest_shares": {"As101": 0.18, "As104": 0.14, "S243": 0.09, "As97": 0.06}}, {"eV": 1.09, "spin": "both", "filling": 0.0, "share_on_the_near_atoms": 0.5, "largest_shares": {"As101": 0.14, "Ga93": 0.06, "S243": 0.06, "As104": 0.05}}], "included_correction_for_periodic_images_eV": 0.15}, {"charge": "+1", "net_spin_moment_mu_B": 1, "atoms": [{"atom": "S243", "bonds_angstrom": {"H244": 1.352, "As101": 2.345}, "bond_angles_degrees": [101.5], "iao_charge": -0.12}, {"atom": "H244", "bonds_angstrom": {"S243": 1.352}, "iao_charge": 0.11}, {"atom": "As101", "bonds_angstrom": {"S243": 2.345, "Ga93": 2.482, "Ga94": 2.502}, "bond_angles_degrees": [88.8, 95.8, 110.2], "iao_charge": 0.02, "iao_charge_in_the_clean_stack": -0.08}, {"atom": "As104", "bonds_angstrom": {"Al140": 2.396, "Ga89": 2.472, "Ga96": 2.479}, "bond_angles_degrees": [114.8, 116.5, 116.9], "iao_charge": -0.17, "iao_charge_in_the_clean_stack": -0.35}], "new_bonds_angstrom": {"As101–S243": 2.34, "S243–H244": 1.35}, "largest_move_of_a_host_atom_angstrom": {"within 5 Å": 0.78, "beyond": 0.19}, "hirshfeld_spins": {"As104": 0.34, "As101": 0.23, "S243": 0.12}, "hyperfine_couplings_MHz": [{"atom": "As101", "isotope": "As-75", "isotropic": 950.6, "principal_values": [843.4, 900.1, 1108.4]}, {"atom": "As104", "isotope": "As-75", "isotropic": 304.1, "principal_values": [181.1, 181.5, 549.6]}, {"atom": "S243", "isotope": "S-33", "isotropic": 32.7, "principal_values": [19.0, 19.8, 59.3]}, {"atom": "As83", "isotope": "As-75", "isotropic": 9.8, "principal_values": [1.5, 1.8, 26.2]}], "localised_orbitals": [{"eV": 0.29, "spin": "down", "filling": 0.0, "share_on_the_near_atoms": 0.74, "largest_shares": {"As104": 0.28, "As101": 0.21, "S243": 0.09}}], "included_correction_for_periodic_images_eV": 0.03}, {"charge": "0", "net_spin_moment_mu_B": 0, "atoms": [{"atom": "S243", "bonds_angstrom": {"H244": 1.34, "Al134": 2.418}, "bond_angles_degrees": [97.9], "iao_charge": -0.27}, {"atom": "H244", "bonds_angstrom": {"S243": 1.34}, "iao_charge": 0.11}, {"atom": "As101", "bonds_angstrom": {"Ga93": 2.507, "As104": 2.554, "Ga94": 2.56}, "bond_angles_degrees": [96.9, 99.1, 106.9], "iao_charge": -0.08, "iao_charge_in_the_clean_stack": -0.08}], "new_bonds_angstrom": {"As101–As104": 2.55, "Al134–S243": 2.42, "S243–H244": 1.34}, "largest_move_of_a_host_atom_angstrom": {"within 5 Å": 0.73, "beyond": 0.35}, "included_correction_for_periodic_images_eV": 0.0, "near_atoms_angstrom": {"S243": [-1.1, 0.19, 0.14], "H244": [-0.26, 1.23, 0.24], "As101": [1.36, -1.42, -0.38], "Ga93": [-0.47, -2.13, -1.93], "Al134": [-1.64, -0.04, 2.48], "Ga94": [2.34, 0.5, -1.77], "O188": [-0.77, -1.71, 2.35], "O112": [-0.6, 1.45, 2.69], "Al144": [1.1, -1.8, 2.56], "Al234": [1.13, 1.2, 3.04], "O237": [2.08, -0.31, 2.76], "As98": [-2.69, 2.55, -0.39], "As85": [0.78, 1.97, -3.11], "Ga95": [-0.81, 3.42, -1.78], "Ga90": [-3.43, 0.65, -1.84], "O126": [2.1, 2.42, 2.32], "As100": [-2.49, -2.99, -0.69], "O183": [-3.43, 0.09, 2.43], "Al213": [2.57, 3.3, 0.76], "O186": [2.26, -3.11, 2.34], "As104": [3.29, -3.06, -0.71]}}], "hydrogen's_vibrations_in_r²SCAN": {"charge": "0", "stretches_with_only_that_bond's_atoms_moving_per_cm": [{"bond": "S243–H244", "length_angstrom": 1.342, "with_H": {"harmonic": 2660, "anharmonic_fundamental": 2555}, "with_D": {"harmonic": 1910, "anharmonic_fundamental": 1856}}]}, "higher_forms_with_the_passivant": {"charge +2": {"HSE06": [{"eV_higher": 0.05, "net_spin_moment_mu_B": 0, "new_bonds_angstrom": {"As101–As104": 2.52, "As101–S243": 2.23, "Al144–S243": 2.62, "S243–H244": 1.36}}], "r²SCAN": [{"eV_higher": 0.07, "net_spin_moment_mu_B": 0, "new_bonds_angstrom": {"As101–As104": 2.6, "As101–S243": 2.26, "S243–H244": 1.36}, "broken_bonds_angstrom": {"Al165–O186": 2.36}}]}}, "run_times": ["r²SCAN relaxation in our DFT code, 8 runs (241 to 242 atoms): 124 to 428 s each on 16 vCPUs (AMD EPYC).", "search of the defect's forms with the learned potential PET-MAD, 3 runs (241 to 243 atoms): 166 to 866 s each on 16 vCPUs (AMD EPYC).", "r²SCAN single point with a search for lower states in our DFT code, 4 runs (241 to 242 atoms): 95 to 172 s each on 32 vCPUs (AMD EPYC).", "r²SCAN rough single points on the proposed forms in our DFT code, 3 runs (241 to 243 atoms): 114 to 160 s each on 16 vCPUs (AMD EPYC, AMD EPYC 9755, Intel Xeon 6975P-C).", "HSE06 relaxation in our DFT code, 4 runs (241 to 242 atoms): 17 to 34 s each on one H200.", "HSE06 single point with a search for lower states in our DFT code, 4 runs (241 to 242 atoms): 44 to 54 s each on one H200.", "HISS single point with a search for lower states in our DFT code, 4 runs (241 to 243 atoms): 62 to 141 s each on one H100.", "HISS single point with a search for lower states in our DFT code, 3 runs (241 to 242 atoms): 60 to 74 s each on one H200.", "TASK single point with a search for lower states in our DFT code, 4 runs (241 to 242 atoms): 99 to 158 s each on 32 vCPUs (AMD EPYC).", "r²SCAN relaxation in our DFT code, 12 runs (242 to 243 atoms): 14 to 36 s each on one H100.", "relaxations with a learned potential, and not DFT, 4 runs (243 atoms): 9 to 17 s each on one shared H100.", "r²SCAN single point with a search for lower states in our DFT code, 3 runs (243 atoms): 14 to 17 s each on one H100.", "HSE06 relaxation in our DFT code, 4 runs (243 atoms): 21 to 35 s each on one H100.", "HSE06 single point with a search for lower states in our DFT code, 3 runs (243 atoms): 47 to 53 s each on one H100.", "TASK single point with a search for lower states in our DFT code, 3 runs (243 atoms): 14 to 17 s each on one H100.", "r²SCAN displacements of hydrogen in our DFT code (243 atoms): 589 s on 16 vCPUs (AMD EPYC 9755)."]}